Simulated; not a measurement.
{"formula": "RbGdSe2", "space_group": "R-3m", "property": "Mössbauer parameters", "of": {"nucleus": "155Gd"}, "method": {"name": "r²SCAN+rVV10", "program": "dft", "known_error": "In our tests its isomer shifts missed 17 measured ones by 0.02 mm/s on average, of a range of 0.7."}, "notes": ["The parameters are for atoms at rest. Velocities are for the γ ray of 86.5 keV. The coupling is eQVzz, for the ground level's tabulated quadrupole moment Q of +1270 mb (Stone, IAEA, INDC(NDS)-0833, 2021).", "The isomer shift is against a source in SmPd₃, from the density at the nucleus by a straight line that is fitted to the measured shifts of 17 sites. Thirteen of those sites are in closely related silicides, and none is in an oxide. In our tests on three metals, Vzz was 0.4 to 1.6 times the measured one.", "Spin–orbit coupling is left out, which can move the gradients at and beside Gd. In our tests it moved some heavy elements' by next to nothing, and Bi's in Bi₂Se₃ by over half.", "The gradients are those of the magnetic state, whose order, uneven filling of the orbitals or slight distortion can give a site a gradient or an asymmetry that the structure's symmetry forbids.", "The remaining notes are on the crystal's structure and ground state.", "The gap in r²SCAN+rVV10 is typically 20 to 30% too narrow, by our tests.", "r²SCAN+rVV10 can choose the wrong magnetic order, or give one to a crystal that really has none."], "values": {"sites": {"Gd": {"isomer_shift_mm_per_s": 0.52, "quadrupole_coupling_mm_per_s": 1.42, "Vzz_1e21_V_per_m2": 3.22, "asymmetry": 0.01, "Vzz_axis": "along c"}}}, "structure": {"cell": {"a": 4.242, "c": 23.685}, "sites": [["Rb", "3a", 0, 0, 0], ["Gd", "3b", 0, 0, 0.5], ["Se", "6c", 0, 0, 0.233]], "relaxed_in": "r²SCAN+rVV10", "starting_structure": "a measured one from the Crystallography Open Database"}, "ground_state": {"method": "r²SCAN+rVV10", "program": "dft", "energy_above_hull_meV_per_atom": 0, "magnetic_order": "antiferromagnetic"}, "notes_on_the_results": {"notes": ["No hyperfine field is given, since in our tests at Eu and Gd its contact part was 3 to 8 times the whole measured field."]}, "run_times": {"this_property": ["r²SCAN+rVV10 single point with electric field gradients (8 atoms, 196 k-points, spin-polarised): 20 s on 16 vCPUs (AMD EPYC)."]}}